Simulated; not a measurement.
{"formula": "ScCu2Au", "space_group": "I4/mmm", "property": "plasma frequency and Fermi velocity", "method": {"name": "r²SCAN", "program": "The DFT code and BoltzTraP2 26.3.1", "known_error": "In our tests on 28 metals, its plasma frequencies missed the measured ones by 13% in the median and were mostly too high, most of all in the magnets Fe and FeSn, at 1.7 and 2.6 times the measured."}, "notes": ["BoltzTraP2 interpolated the bands from 301 irreducible k-points. The sums over the Fermi surface are at 300 K, without spin–orbit coupling. The plasma frequency is Drude's, unscreened. All electrons are taken to have one mean free path λ, which isn't calculated. Correlations that make electrons heavier are left out."], "values": {"plasma_frequency_eV": 5.27, "rms_fermi_velocity_1e5_m_per_s": 6.65, "resistivity_times_mean_free_path_1e-16_ohm_m2": 12.4, "lowest_plasma_frequency_eV": 4.03, "highest_plasma_frequency_eV": 5.79, "resistivity_times_mean_free_path_along_best_axis_1e-16_ohm_m2": 10.3, "resistivity_times_mean_free_path_along_worst_axis_1e-16_ohm_m2": 20.3}, "structure": {"cell": {"a": 4.013, "c": 7.505}, "sites": [["Sc", "2a", 0, 0, 0], ["Cu", "4d", 0, 0.5, 0.25], ["Au", "2b", 0, 0, 0.5]], "relaxed_in": "r²SCAN", "starting_structure": "a calculated one from the Alexandria database"}, "ground_state": {"method": "r²SCAN", "program": "dft", "energy_above_hull_meV_per_atom": 85, "magnetic_order": "none"}, "notes_on_the_results": {"notes": ["The plasma frequency is 5.79 eV in the ab plane and 4.03 along c, with a root mean square of 5.27. On their own k-mesh, these sums have 0.36 states per eV and atom at the Fermi level.", "The resistivity times λ is 10.3 × 10⁻¹⁶ Ω m² in the ab plane and 20.3 along c, with a harmonic mean of 12.4."]}, "run_times": {"this_property": ["r²SCAN single point with band energies, 3 runs (4 atoms, 800 k-points): from 8 s (bands at 114 k-points) to 13 s (bands at 320 k-points) on 4 vCPUs (Intel Xeon), summing to 32 s.", "BoltzTraP2, band interpolation and Boltzmann transport, 2 runs (4 atoms, 4 bands): 11 s (114 irreducible k-points) and 11 s (301 irreducible k-points) on 4 vCPUs (Intel Xeon).", "Together these used 3.6 vCPU-minutes."]}}